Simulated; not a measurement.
{"formula": "ZnIn2Se4", "space_group": "I-4", "property": "Raman spectrum", "method": {"name": "harmonic modes at Γ, from force constants by displacements in r²SCAN+rVV10, and Born charges and Raman tensors by perturbation theory in r²SCAN, with Placzek's formula for a powder's areas at 532 nm and 300 K, off resonance", "program": "The DFT code, with our own scripts for the modes, their symmetries and their areas", "known_error": "In our tests on 40 insulators, half of 110 measured Raman lines were met within 1.4%, and nine in ten within 7%; the line of largest area was the one that is measured strongest in 8 of 10 crystals (whose spectra we took from memory), and no efficiency was set against a measured one."}, "notes": ["Strongest means of largest area. Widths aren't calculated, and a narrow line may stand taller.", "Only a few kinds of bond are examined in naming a mode's motion, so it may also stretch others.", "The remaining notes are on the crystal's structure and ground state.", "The gap in r²SCAN+rVV10 is typically 20 to 30% too narrow, by our tests."], "caution": "Some of these results are doubtful; see the notes after them.", "values": {"lines_allowed_by_symmetry": 13, "strongest_line_cm-1": 136, "strongest_line_percent_of_area": 51, "strongest_line_efficiency_1e-9_per_cm_per_sr": 4300, "total_efficiency_1e-9_per_cm_per_sr": 8400, "lines": [{"frequency_cm-1": 67, "symmetry": "E", "area_percent_of_strongest": 6, "kinetic_energy_and_motion": "In 47%, Se 43%"}, {"frequency_cm-1": 75, "symmetry": "B", "area_percent_of_strongest": 6, "kinetic_energy_and_motion": "In 35%, Se 34%, Zn 31%"}, {"frequency_cm-1": 85, "symmetry": "E", "area_percent_of_strongest": 17, "kinetic_energy_and_motion": "Se 50%, In 26%, Zn 24%"}, {"frequency_cm-1": 100, "symmetry": "B", "area_percent_of_strongest": 10, "kinetic_energy_and_motion": "In 52%, Se 48%"}, {"frequency_cm-1": 136, "symmetry": "A", "area_percent_of_strongest": 100, "kinetic_energy_and_motion": "Se 100%"}, {"frequency_cm-1": 180, "symmetry": "A", "area_percent_of_strongest": 35, "kinetic_energy_and_motion": "Se 100%"}, {"frequency_cm-1": 186, "symmetry": "E", "area_percent_of_strongest": 4, "kinetic_energy_and_motion": "Zn 53%, Se 38%; stretches Zn–Se"}, {"frequency_cm-1": 192, "symmetry": "A", "area_percent_of_strongest": 1, "kinetic_energy_and_motion": "Se 100%; stretches In–Se"}, {"frequency_cm-1": 199, "symmetry": "B", "area_percent_of_strongest": 7, "kinetic_energy_and_motion": "Se 67%, In 32%; stretches In–Se"}, {"frequency_cm-1": 201, "symmetry": "E", "area_percent_of_strongest": 4, "kinetic_energy_and_motion": "Se 54%, In 43%; stretches In–Se"}, {"frequency_cm-1": 209, "symmetry": "B", "area_percent_of_strongest": "<1", "kinetic_energy_and_motion": "Zn 45%, Se 30%, In 25%; stretches Zn–Se"}, {"frequency_cm-1": 212, "symmetry": "E", "area_percent_of_strongest": "<1", "kinetic_energy_and_motion": "Se 63%, In 37%; stretches In–Se"}, {"frequency_cm-1": 220, "symmetry": "B", "area_percent_of_strongest": 3, "kinetic_energy_and_motion": "Se 69%, In 19%; stretches In–Se and Zn–Se"}], "optical_modes_by_where_symmetry_allows_them": {"Raman": "3A", "Raman and infrared": "5B + 5E"}, "mean_electronic_permittivity": 6.87}, "measured": ["Measured on ZnIn2Se4 (I-4): electronic permittivity 6.84 (film, nanostructure, transmittance and reflectance)."], "structure": {"cell": {"a": 5.702, "c": 11.535}, "sites": [["Zn", "2a", 0, 0, 0], ["In", "2b", 0, 0, 0.5], ["In", "2c", 0, 0.5, 0.25], ["Se", "8g", 0.2153, 0.2635, 0.8685]], "relaxed_in": "r²SCAN+rVV10", "starting_structure": "a measured one from the Crystallography Open Database"}, "ground_state": {"method": "r²SCAN+rVV10", "program": "dft", "energy_above_hull_meV_per_atom": 0, "magnetic_order": "none"}, "notes_on_the_results": {"notes": ["In the vibration at 136 cm⁻¹, with the largest move of an atom taken as 0.1 Å, the first-order changes of length include +0.05 Å for Zn–Se (2.46 Å long) and +0.03 to +0.04 Å for In–Se (2.60 Å long).", "For the three strongest lines, the sites with at least 15% of the kinetic energy are: Se (100%) in the A line at 136 cm⁻¹; Se (100%) in the A line at 180 cm⁻¹; Se (50%), Zn (24%) and In1 (16%) in the E line at 85 cm⁻¹. An element's sites are numbered in the structure's order.", "With a least direct gap of only 1.47 eV in r²SCAN+rVV10, the Raman strengths are rough, and in our test a gap of 1.2 eV gave ZnO the wrong strongest line. They grow fast as a gap narrows, so any error in the gap shows in them, and a laser of 2.33 eV that is near the real gap, or above it, gives other strengths, by resonance.", "Polar modes are given at their transverse frequencies, with only the Raman area that is scattered within about 15 cm⁻¹ of those. Their longitudinal and oblique waves scatter at other frequencies, up to 239 cm⁻¹, and are left out of the lines, the total and the shares.", "A separate calculation of its harmonic spectrum, by frozen waves, found no imaginary mode at its own wavevectors."]}, "run_times": {"this_property": ["r²SCAN+rVV10 finite-difference Γ-point phonons with their ground state (7 atoms, 128 k-points): 55 s on 16 vCPUs (AMD EPYC).", "r²SCAN DFPT permittivity and Born charges with their ground state (7 atoms, 128 k-points, further k-points of its own for the field's response): 40 s on 16 vCPUs (AMD EPYC).", "r²SCAN DFPT Raman tensors and χ⁽²⁾ with their ground state (7 atoms, 4×4×4 k-mesh, 9×9×9 k-mesh for the density and further k-points of its own for the field's response): 4.8 min on 16 vCPUs (AMD EPYC).", "Together these used 1.7 vCPU-hours."]}}